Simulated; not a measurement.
{"formula": "La2AgAlTe5", "space_group": "Cmc2_1", "property": "orbital make-up of the electronic states", "method": {"name": "r²SCAN+rVV10, with Löwdin's projections of the states", "program": "our DFT code", "known_error": "In our tests on 61 crystals, our DFT code and VASP agreed within 0.05 eV on a centre and 1 point on a share nine times in ten, but another choice of orbitals often changes a share by 10 to 60% of itself, and typically moves a centre by 0.1 eV, or by 0.3 for an early metal's d and 0.7 for a metal's p."}, "notes": ["Our DFT code projects the states on free atoms' orbitals, made orthogonal by Löwdin's method, and our own script averages over energy, so counts and shares are approximate.", "A shell's centre is the mean energy of the middle 80% of its filled states, over all its element's atoms, and its marks are the means around their 10% and 90% points. Its count includes its share of the bonds, so a formally empty shell has one too.", "Energies are from the valence-band top, and states are counted down to −12 eV, or −17 for La 5d, Al 3p, Te 5s and Te 5p. A shell may have gaps between its marks, so its centre is a mean and needn't be a level. Weight in a distant band can pull a mark far out, and the centre too.", "The shares of the highest filled and the lowest empty state are means over any states that are degenerate with them. Those within 0.3 eV can differ, since a flatter band nearby can outweigh that state.", "The rest of the states lies in shells that aren't named, such as most elements' outer s, or in no orbital, as between the atoms. Most metals' empty p shells aren't projected on, so their neighbours' counts and shares take in part of that weight.", "The d shell of La is wide enough to take in part of the neighbours' states, so its weight in the filled states can be too high.", "The f shell of La is empty in the free atom, so its count is mixed in from other states, and its weight in the filled states depends much on the projection.", "r²SCAN puts the empty f levels of La too low, so their share of the lowest empty states can be too high.", "These states are calculated without spin–orbit coupling, which would split Te 5p.", "The remaining notes are on the crystal's structure and ground state.", "r²SCAN+rVV10 puts Cu's and Ag's filled d levels too high, so such a compound's gap is typically 0.6 to 1.1 eV too narrow, and can close."], "values": {"filled_shells": {"Ag 4d": {"electrons_per_atom": 9.9, "centre_eV": -3.66, "lower_mark_eV": -4.2, "upper_mark_eV": -2.0}, "La 5d": {"electrons_per_atom": 1.9, "centre_eV": null, "lower_mark_eV": null, "upper_mark_eV": -0.7}, "La 4f": {"electrons_per_atom": 0.2, "centre_eV": -1.38, "lower_mark_eV": -4.1, "upper_mark_eV": -0.3}, "Al 3p": {"electrons_per_atom": 1.9, "centre_eV": null, "lower_mark_eV": null, "upper_mark_eV": -1.5}, "Te 5s": {"electrons_per_atom": 1.7, "centre_eV": -10.82, "lower_mark_eV": -11.6, "upper_mark_eV": -8.5}, "Te 5p": {"electrons_per_atom": 4.5, "centre_eV": -2.36, "lower_mark_eV": -4.4, "upper_mark_eV": -0.6}}, "shares_within_0.3_eV_of_the_valence_band_top_percent": {"Te 5p": 72, "La 5d": 9, "Ag 4d": 9, "La 4f": 4, "Al 3p": 2, "Te 5s": 1, "the rest": 4}, "shares_within_0.3_eV_of_the_conduction_band_bottom_percent": {"La 5d": 56, "Te 5p": 12, "La 4f": 8, "Al 3p": 4, "Te 5s": 2, "Ag 4d": 1, "the rest": 16}, "shares_of_the_highest_filled_state_percent": {"Te 5p": 73, "Ag 4d": 8, "La 5d": 5, "La 4f": 4, "Al 3p": 4, "Te 5s": 1, "the rest": 4}, "shares_of_the_lowest_empty_state_percent": {"La 5d": 43, "Te 5p": 18, "Al 3p": 5, "La 4f": 3, "Te 5s": 3, "Ag 4d": 1, "the rest": 27}}, "structure": {"cell": {"a": 4.345, "b": 19.621, "c": 12.814}, "sites": [["Ag", "4a", 0, 0.2221, 0], ["La", "4a", 0, 0.1191, 0.3404], ["La", "4a", 0, 0.1281, 0.7236], ["Al", "4a", 0, 0.4265, 0.5692], ["Te", "4a", 0, 0.0421, 0.9596], ["Te", "4a", 0, 0.2894, 0.3537], ["Te", "4a", 0, 0.3118, 0.6702], ["Te", "4a", 0, 0.3634, 0.0286], ["Te", "4a", 0, 0.4971, 0.7432]], "relaxed_in": "r²SCAN+rVV10", "starting_structure": "a calculated one from the Alexandria database"}, "ground_state": {"method": "r²SCAN+rVV10", "program": "our DFT code", "energy_above_hull_meV_per_atom": 40, "magnetic_order": "none"}, "notes_on_the_results": {"notes": ["Part of La 5d lies far down, among the s bands, which pull its lower mark down to −8.9 eV, and can pull its centre too, which comes out at −2.77 eV, so neither is given as a value.", "Part of Al 3p lies far down, among the s bands, which pull its lower mark down to −11.2 eV, and can pull its centre too, which comes out at −5.17 eV, so neither is given as a value."]}, "run_times": {"this_property": ["Our DFT code, r²SCAN+rVV10 single point with density of states (18 atoms, 108 k-points, 845-point k-mesh for the density of states): 2.7 min on 16 vCPUs (AMD EPYC)."]}}